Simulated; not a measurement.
{"formula": "Ni2PtSe4", "space_group": "Fd-3m", "property": "orbital make-up of the electronic states", "method": {"name": "r²SCAN, with Löwdin's projections of the states", "program": "our DFT code", "known_error": "In our tests on 61 crystals, our DFT code and VASP agreed within 0.05 eV on a centre and 1 point on a share nine times in ten, but another choice of orbitals often changes a share by 10 to 60% of itself, and typically moves a centre by 0.1 eV, or by 0.3 for an early metal's d and 0.7 for a metal's p."}, "notes": ["Our DFT code projects the states on free atoms' orbitals, made orthogonal by Löwdin's method, and our own script averages over energy, so counts and shares are approximate.", "A shell's centre is the mean energy of the middle 80% of its filled states, over all its element's atoms, and its marks are the means around their 10% and 90% points. Its count includes its share of the bonds, so a formally empty shell has one too.", "Energies are from the Fermi level, and states are counted down to −12 eV, or −17 for Se 4p. A shell may have gaps between its marks, so its centre is a mean and needn't be a level. Weight in a distant band can pull a mark far out, and the centre too.", "Densities of states are of both spins, and are converged to about 5%, except beside narrow peaks and in dips. Those at the Fermi level are averaged over about 0.1 eV, so beside a steep edge they take in its tail.", "The rest of the states lies in shells that aren't named, such as most elements' outer s, or in no orbital, as between the atoms. Most metals' empty p shells aren't projected on, so their neighbours' counts and shares take in part of that weight.", "These states are calculated without spin–orbit coupling, which would split Pt 5d and Se 4p."], "values": {"filled_shells": {"Ni 3d": {"electrons_per_atom": 8.7, "centre_eV": -2.64, "lower_mark_eV": -4.5, "upper_mark_eV": -1.4}, "Pt 5d": {"electrons_per_atom": 8.8, "centre_eV": -3.45, "lower_mark_eV": -5.7, "upper_mark_eV": -1.3}, "Se 4p": {"electrons_per_atom": 4.4, "centre_eV": -4.37, "lower_mark_eV": -6.7, "upper_mark_eV": -1.3}}, "states_at_the_fermi_level_per_eV_per_atom": 0.48, "mean_states_per_eV_per_atom_in_ranges_from_the_fermi_level": {"−1.5 to 0 eV": 0.51, "−0.3 to 0 eV": 0.43, "0 to 0.3 eV": 0.49, "0 to 1.5 eV": 0.69}, "shares_at_the_fermi_level_percent": {"Se 4p": 45, "Ni 3d": 33, "Pt 5d": 14, "the rest": 9}, "states_at_the_fermi_level_per_eV_per_atom_of_its_element": {"Ni 3d": 0.55, "Pt 5d": 0.45, "Se 4p": 0.38}}, "structure": {"origin_choice": 2, "cell": {"a": 10.14}, "sites": [["Ni", "16c", 0, 0, 0], ["Pt", "8b", 0.375, 0.375, 0.375], ["Se", "32e", 0.2368, 0.2368, 0.2368]], "relaxed_in": "r²SCAN", "starting_structure": "a calculated one from the Alexandria database"}, "ground_state": {"method": "r²SCAN", "program": "our DFT code", "energy_above_hull_meV_per_atom": 73, "magnetic_order": "none"}, "notes_on_the_results": {"notes": ["Within 1.5 eV of the Fermi level the density of states, per eV and atom and averaged over about 0.1 eV, is highest (1.04) at the lower end of that range. Within 1.5 eV of the Fermi level it is lowest (0.36) at −0.30 eV."]}, "run_times": {"this_property": ["Our DFT code, r²SCAN single point with density of states (14 atoms, 6×6×6 k-mesh, 11×11×11 k-mesh for the density of states): 26 s on 16 vCPUs (Intel Xeon)."]}}